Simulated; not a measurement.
{"formula": "Ba2ZnSi2O7", "space_group": "C2/c", "property": "relaxed structure and ground state", "method": {"name": "r²SCANh", "program": "dft", "in_general": "The crystal is relaxed with density functional theory in a plane-wave PAW code, using r²SCANh, a hybrid of r²SCAN with a tenth of exact exchange, with spin. DFT starts from a learned potential's guess (PET-MAD or PET-OMat) where that lies near the starting structure, and from the starting structure too where the guess goes far. A few collinear magnetic orders are tried wherever a moment survives, and the relaxation keeps the starting symmetry unless such an order lowers it. All this is at 0 K, for perfectly ordered crystals, without zero-point energy, spin–orbit coupling, a Hubbard U or long-range dispersion forces. Here r²SCAN relaxes each crystal first and searches its magnetic orders. r²SCANh then relaxes it again on a coarser k-mesh, and its energy is corrected to the usual mesh by the change that r²SCAN shows between the two. That leaves an error of about 2 meV per atom in an insulator, and up to 20 in a metal. Where both functionals give a crystal no moments and a gap of over 0.15 eV, and r²SCAN shows that the coarser mesh displaces its structure, that is corrected in the same way."}, "structure": {"cell": {"a": 8.423, "b": 10.731, "c": 8.433, "beta": 111.06}, "sites": [["Ba", "8f", 0.2264, 0.0422, 0.474], ["Zn", "4e", 0, 0.7416, 0.25], ["Si", "8f", 0.114, 0.2818, 0.1371], ["O", "4e", 0, 0.3332, 0.25], ["O", "8f", 0.0286, 0.3522, 0.9556], ["O", "8f", 0.1093, 0.1327, 0.1322], ["O", "8f", 0.1991, 0.1574, 0.7653]], "relaxed_in": "r²SCANh", "starting_structure": "a measured one from the Crystallography Open Database", "before_relaxation": {"space_group": "C2/c", "cell": {"a": 8.434, "b": 10.722, "c": 8.436, "beta": 111.3}, "sites": [["Ba", "8f", 0.226, 0.0427, 0.4738], ["Zn", "4e", 0, 0.7414, 0.25], ["Si", "8f", 0.114, 0.2821, 0.137], ["O", "4e", 0, 0.3332, 0.25], ["O", "8f", 0.0284, 0.3528, 0.9561], ["O", "8f", 0.1099, 0.1327, 0.1321], ["O", "8f", 0.1998, 0.1569, 0.7656]]}}, "values": {"volume_Å3_per_atom": 14.82, "density_g_per_cm3": 4.74, "formation_energy_eV_per_atom": -3.026, "band_gap_eV": 5.69, "least_direct_gap_eV": 5.83, "magnetic_order": "none"}, "measured": ["Measured at an unlisted temperature: a = 8.434 Å, b = 10.722 Å, c = 8.436 Å and β = 111.30° (Kaiser and Jeitschko, Zeitschrift für Kristallographie - New Crystal Structures 217, 25, 2002; COD 8100589). The relaxed volume is 0.1% larger. In the measured cell, the relaxed fractional coordinates put every atom within 0.01 Å of its measured place."], "notes_on_the_results": {"notes": ["Relaxed Ba₂ZnSi₂O₇: space group C2/c, 24 atoms in the primitive cell, 14.82 Å³ per atom, 4.74 g/cm³", "Neighbours: Ba has 8 O at 2.69 to 2.94 Å. Zn has 4 O (2 at 1.94 and 2 at 1.96 Å) [ZnO₄ tetrahedron, angles 100 to 118°]. Si has 4 O (1 at 1.60, 2 at 1.63 and 1 at 1.67 Å) [SiO₄ tetrahedron, angles 103 to 116°]. O1 has 2 Si at 1.67 Å (141° apart) and 2 Ba at 2.94 Å. O2 and O4 have 1 Si at 1.63 Å, 1 Zn at 1.94 to 1.96 Å (Si–O–Zn 117 to 118°) and 2 Ba at 2.73 to 2.84 Å. O3 has 1 Si at 1.60 Å and 3 Ba (1 at 2.69, 1 at 2.81 and 1 at 2.86 Å). The shortest Zn–Si distance is 3.06 Å, Si–Si 3.15 Å, Ba–Si 3.38 Å and Ba–Zn 3.88 Å.", "Formation energy: −3.026 eV per atom, from bcc Ba (space group Im-3m), hcp Zn (space group P6_3/mmc), Si (space group Fd-3m) and O₂ molecules.", "Magnetism: no moments.", "r²SCAN had relaxed the crystal to 14.89 Å³ per atom.", "Band gap (r²SCANh): 5.69 eV, indirect, from the zone-boundary point k = (0, 1, 0) to Γ. The least direct gap is 5.83 eV, at Γ. On this structure r²SCAN's gap is 4.80 eV, and its least direct gap is 4.94 eV. Here k is in the reciprocal axes of the conventional cell."]}, "run_times": {"this_calculation": ["The learned potential PET-MAD, first guess at the structure, which DFT may not use (24 atoms): 10 s on 4 vCPUs (Intel Xeon).", "r²SCAN single point, 3 runs (24 atoms): from 7 s (30 k-points, spin-polarised) to 20 s (120 k-points) on 16 vCPUs, summing to 35 s.", "r²SCAN single point (24 atoms, 12 k-points): 7 s on 4 vCPUs (AMD EPYC).", "r²SCAN relaxation (24 atoms, 30 k-points, 5 steps): 10 s on 16 vCPUs (AMD EPYC).", "r²SCANh relaxation (24 atoms, 12 k-points, 4 steps): 24 s on 16 vCPUs (AMD EPYC).", "r²SCAN single point with band energies (24 atoms, 30 k-points, bands at 76 k-points): 20 s on 16 vCPUs (AMD EPYC).", "r²SCAN single point with band energies (24 atoms, 30 k-points, bands at 10 k-points): 11 s on 4 vCPUs (AMD EPYC).", "r²SCANh single point with band energies (24 atoms, 18 k-points, bands at 1 k-point): 18 s on 16 vCPUs (AMD EPYC).", "Together these used 30 vCPU-minutes."]}}